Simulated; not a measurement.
{"formula": "Y3Sb5O12", "space_group": "I-43m", "property": "relaxed structure and formation energy", "method": {"name": "r²SCAN", "program": "dft", "known_error": "On oxides and halides in our tests, it missed measured formation enthalpies by 0.07 eV per atom and volumes by 1% on average. Its competing phases and elements may have used any of our builds. Put on one zero, their energies agreed within 0.13 meV per atom in nine of ten, but about one magnetic run in fifty ended in another state."}, "notes": ["A learned potential took the relaxation's first steps, and DFT finished it. No distortion of lower symmetry was looked for, except any that an order of spins or orbitals brings, so the crystal may be unstable against one.", "The values with spin–orbit coupling rest on a further run, with no atom moved. All the others leave it out.", "The hull is built from a list of measured and predicted phases of these elements, in the same method. Most of those were relaxed by a learned potential and then loosely by DFT, which in a few left the potential's cell as it was.", "In our tests the cohesive energies of 22 transition metals missed by 0.4 eV per atom on average, and a compound carries its elements' errors in proportion.", "A label such as Sb1 counts that element's sites, in the structure's order.", "The formation energy is relative to hcp Y (ferromagnetic in r²SCAN, unlike the real metal; the moments lower that metal by about 40 meV per Y atom), rhombohedral Sb and O₂ molecules.", "Our list of phases has no other structure of this formula, so none was compared.", "The relaxed crystal is itself among the listed phases, one from the Materials Project.", "The gap in r²SCAN is typically 20 to 30% too narrow, by our tests."], "structure": {"cell": {"a": 10.788}, "sites": [["Y", "12d", 0.25, 0.5, 0], ["Sb", "8c", 0.2424, 0.2424, 0.2424], ["Sb", "12e", 0.2825, 0, 0], ["O", "24g", 0.0999, 0.0999, 0.3968], ["O", "24g", 0.1394, 0.1394, 0.6606]], "relaxed_in": "r²SCAN", "before_relaxation": {"source": "a calculated one from the Materials Project", "space_group": "I-43m", "cell": {"a": 10.764}, "sites": [["Y", "12d", 0.25, 0.5, 0], ["Sb", "8c", 0.2422, 0.2422, 0.2422], ["Sb", "12e", 0.2813, 0, 0], ["O", "24g", 0.1003, 0.1003, 0.3961], ["O", "24g", 0.1389, 0.1389, 0.6612]]}}, "values": {"formation_energy_eV_per_atom": -2.414, "energy_above_hull_meV_per_atom": 0, "cohesive_energy_eV_per_atom": 5.37, "band_gap_eV": 3.61, "gap_is_direct": false, "least_direct_gap_eV": 3.63, "density_g_per_cm3": 5.65, "volume_Å3_per_atom": 15.69, "magnetic_order": "none", "formation_energy_with_spin_orbit_eV_per_atom": -2.405, "band_gap_with_spin_orbit_eV": 3.6, "least_direct_gap_with_spin_orbit_eV": 3.6, "dimensions_of_bonding": 3, "is_polar": false, "nearest_neighbours_Å": {"Sb–O": 1.96, "Y–O": 2.24}, "neighbours": {"Y": "8 O (4 at 2.24 and 4 at 2.59 Å)", "Sb1": "6 O (3 at 2.01 and 3 at 2.74 Å) [SbO₃ trigonal pyramid]", "Sb2": "4 O (2 at 1.96 and 2 at 2.21 Å, the nearest two 102° apart) [SbO₄, all to one side, with angles of 80, 102 and 148°]", "O1": "2 Sb at 1.96 and 2.74 Å and 2 Y at 2.24 Å", "O2": "2 Sb at 2.01 and 2.21 Å (138° apart) and 2 Y at 2.59 Å"}, "shortest_distances_of_other_pairs_Å": {"Y–Sb": 3.57, "Sb–Sb": 3.72, "Y–Y": 3.81}, "lowest_mixture_of_other_formulas": [{"formula": "Y3SbO7", "space_group": "Cmcm", "share_of_atoms": 0.55, "formation_energy_eV_per_atom": -3.247, "structure_is_from": "the Materials Project"}, {"formula": "Sb2O3", "space_group": "Fd-3m", "share_of_atoms": 0.417, "formation_energy_eV_per_atom": -1.406, "structure_is_from": "the Materials Project"}, {"formula": "Sb", "share_of_atoms": 0.033}], "energy_above_that_mixture_meV_per_atom": -42}, "notes_on_the_results": {"notes": ["Through its 8 O, Y shares edges with 4 Y and 8 Sb. Through its 6 O, Sb1 shares edges with 6 Y, and corners with 6 Sb (Sb–O–Sb 104 to 138°). Through its 4 O, Sb2 shares edges with 4 Y, and corners with 4 Sb (Sb–O–Sb 104 to 138°).", "No moments survive from a start with parallel spins.", "The band gap is indirect, from P to N. At their nearest, the two edges' k-points lie 0.29 Å⁻¹ apart. The least direct gap lies at a point near k = (0.4, 0.4, 0.4). Here k is in the reciprocal axes of the conventional cell."]}, "run_times": {"relaxation_and_ground_state": ["The learned potential PET-MAD, first guess at the structure, which DFT may not use (40 atoms): 10 s on 4 vCPUs (Intel Xeon).", "r²SCAN single point, 3 runs (40 atoms): from 21 s (4×4×4 k-mesh) to 59 s (3×3×3 k-mesh, spin-polarised) on 4 vCPUs, summing to 1.8 min.", "r²SCAN relaxation (40 atoms, 3×3×3 k-mesh, 5 steps): 29 s on 4 vCPUs (AMD EPYC 9R45).", "r²SCAN single point with band energies, 2 runs (40 atoms, 3×3×3 k-mesh): 40 s (bands at 14 k-points) and 82 s (bands at 22 k-points) on 4 vCPUs (Intel Xeon 6975P-C).", "r²SCAN+SOC single point with band energies (40 atoms, 3×3×3 k-mesh, bands at 10 k-points): 4.0 min on 4 vCPUs (Intel Xeon 6975P-C).", "Together these used 34 vCPU-minutes."]}}